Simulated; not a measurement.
{"property": "XPS core-level shifts at a defect", "host": "β-Ga₂O₃", "formula": "Ga2O3", "space_group": "C2/m", "defect": "F on a site of O next to an interstitial H", "symbol": "F_O–H_i(0)", "charge": 0, "series": ["Core-level shifts of F in β-Ga₂O₃", "Core-level shifts of the host's atoms around a guest on a site of O next to an interstitial H in β-Ga₂O₃"], "method": "Every value is calculated by DFT, and not measured, in the plane-wave PAW program VASP 6.6.1. The cell has 170 sites, on a lattice from r²SCAN in our DFT code, with one mean-value k-point, a cutoff of 410 eV, a finer grid for the density than usual and the PAW files F, Ga_d_GW, H and O. The start is the lowest state of this charge in an earlier search of many sites, shapes and spins, in r²SCAN and HSE06. Its relaxation is in the meta-GGA r²SCAN, as a closed shell. That state's bonds, charges and core levels are used to choose at most three atoms, within 5.5 Å of the defect. On that structure, r²SCAN, the screened hybrid HSE06 and the GGA PBEsol give each one's binding energy as the difference of two total energies (ΔSCF), without and with a whole core hole. Its electron leaves the cell, the valence electrons relax, and the atoms and the other core electrons are held. The hole has no spin, and there is no spin–orbit coupling. Such an energy holds a constant of the PAW file, so only its shift is given, from a reference in the same supercell. Our own code aligns each cell with the perfect one by its far atoms' core levels, and takes out the potential of a charged defect's images, as Kumagai and Oba's point charges (Phys. Rev. B 89, 195205) in the crystal's calculated static permittivity. Bader charges are from critic2, with the smooth valence density summed in the whole density's basins, so they can differ from all-electron ones. The warm-ups start from neutral atoms' density, which in a charged cell draws a harmless warning from VASP's mixer (BRMIX).", "definitions": "A positive shift is to a higher binding energy. It's that between two peaks of one sample, with one Fermi level, in the limit of few defects. A defect that moves the Fermi level also moves all the peaks together, which isn't counted. A charged defect's own potential is counted, with no screening by free carriers or by a nearby defect of the other sign. The initial-state part is from the Kohn–Sham core level in the ground state, and the screening part is the rest, which is negative where the electrons screen the hole better than at the reference. The final state is the one that an SCF with a closed shell reached, and there are no satellites, widths or intensities. Few atoms lie beside a dilute defect, so a shift doesn't show that its peak could be seen. A small v is a vacancy.", "lab_check": "This method missed its lab check, whose mark was a mean miss of 25%. On 36 shifts of a host's atom with one or two known bonds changed, r²SCAN's mean miss was 0.63 eV, or 56% of the measured shifts' mean size (59% in HSE06 and 52% in PBEsol). Of the 34 that were measured at 0.3 eV or more, it gave 33 the right sign and 1 almost no shift, but it gave the smaller shift of Si–H in silicon the wrong sign. All are lines of O, C, Si, Ge or As, so no metal's line was checked, and none was measured at a lone defect in a bulk crystal. They are of the same bond at a surface, at an interface or in a film, where its strain, screening and charge differ. Our shift was too large in 13 of the 14 where our defect was charged (mostly O–H), and too small in 15 of the 22 where it was neutral. On 6 shifts between two forms of a guest, mostly in heavily doped or implanted samples, r²SCAN's mean miss was 2.55 eV (89%), with every sign right. Most of that miss is from two shifts in SiO₂ between forms of opposite charge, which it made about 2.5 times too large.", "known_error": "In our tests in r²SCAN, a cell about twice as large moved 35 shifts at 16 charged defects by a mean 0.02 eV (1.5% of their mean size) and at most 0.08, and 12 shifts at 6 neutral ones by a mean 0.04 eV (6%) and at most 0.15, at a deep defect in silicon. A cutoff of 600 eV with harder PAW files for the light elements moved 20 shifts by a mean 0.01 eV (0.7%). Like atoms' core levels in the perfect cells differ by up to 0.04 eV, and mostly by under 0.01, so a shift of under 0.1 eV means little. Searching 61 defects again, with three times the random moves, found a lower state at 7 of their 183 stable charges (4%).", "notes": ["H has no core level."], "lines": [{"line": "F 1s", "atom": "F1", "which": "the defect's own F", "neighbours_in_r²SCAN": "3 Ga at 1.94 to 2.14 Å and 1 O at 2.51 Å", "Bader_charge_in_r²SCAN_e": -0.8, "against": "the line of F_O(+1) in the same crystal", "shift_eV": {"r²SCAN": -0.84, "HSE06": -0.87, "PBEsol": -0.79}, "agreement_between_methods": "The three methods agree on the sign. They span 0.08 eV, or 10% of their mean size.", "parts_in_r²SCAN_eV": {"initial_state": -0.8, "screening": -0.04}, "alignment_and_images_included_in_r²SCAN_eV": -0.28, "reference_sites_in_r²SCAN": [{"neighbours": "3 Ga at 1.93 to 2.18 Å", "Bader_charge_e": -0.79}]}, {"line": "Ga 2p", "atom": "Ga3", "which": "the Ga whose bonds the defect changes most, or one of several such, which is on or near a site of its own, 1.6 Å from the nearest part of the defect", "neighbours_in_r²SCAN": "1 H at 1.61 Å, 3 O at 1.86 to 1.89 Å and 1 F at 2.08 Å", "Bader_charge_in_r²SCAN_e": 1.81, "against": "the line of Ga on the same kind of site in the perfect crystal", "shift_eV": {"r²SCAN": -0.21, "HSE06": -0.22, "PBEsol": -0.23}, "shift_from_the_mean_line_of_all_its_sites_eV": {"r²SCAN": -0.16, "HSE06": -0.18, "PBEsol": -0.17}, "agreement_between_methods": "The three methods agree on the sign. They span 0.02 eV, or 9% of their mean size.", "parts_in_r²SCAN_eV": {"initial_state": -0.05, "screening": -0.16}, "alignment_and_images_included_in_r²SCAN_eV": 0.01, "reference_sites_in_r²SCAN": [{"is_this_atom's": true, "share": 0.5, "neighbours": "4 O at 1.84 to 1.87 Å", "Bader_charge_e": 1.91, "shift_from_the_mean_eV": 0.04}, {"share": 0.5, "neighbours": "6 O at 1.94 to 2.08 Å", "Bader_charge_e": 2.0, "shift_from_the_mean_eV": -0.04}]}, {"line": "O 1s", "atom": "O9", "which": "of the O at and around the defect, the one with the largest initial-state shift, which is on or near a site of its own, 2.3 Å from the nearest part of the defect", "neighbours_in_r²SCAN": "3 Ga at 1.84 to 1.87 Å", "Bader_charge_in_r²SCAN_e": -1.3, "against": "the line of O on the same kind of site in the perfect crystal", "shift_eV": {"r²SCAN": -0.67, "HSE06": -0.69, "PBEsol": -0.63}, "shift_from_the_mean_line_of_all_its_sites_eV": {"r²SCAN": -0.55, "HSE06": -0.56, "PBEsol": -0.52}, "agreement_between_methods": "The three methods agree on the sign. They span 0.06 eV, or 9% of their mean size.", "parts_in_r²SCAN_eV": {"initial_state": -0.6, "screening": -0.07}, "alignment_and_images_included_in_r²SCAN_eV": 0.01, "reference_sites_in_r²SCAN": [{"share": 0.33, "neighbours": "4 Ga at 1.87 to 2.08 Å", "Bader_charge_e": -1.31, "shift_from_the_mean_eV": 0.1}, {"is_this_atom's": true, "share": 0.33, "neighbours": "3 Ga at 1.84 to 1.94 Å", "Bader_charge_e": -1.3, "shift_from_the_mean_eV": 0.12}, {"share": 0.33, "neighbours": "3 Ga at 1.84 to 1.94 Å", "Bader_charge_e": -1.3, "shift_from_the_mean_eV": -0.22}]}], "structure_in_r²SCAN": {"shape": "One F lies on a 3-fold site of O, with 3 Ga at 1.94 to 2.14 Å, 1 H at 2.17 Å and 1 O at 2.51 Å. One H lies between the sites, with 2 Ga at 1.61 to 1.82 Å. Those two atoms are 2.17 Å apart. The site of O that holds F is of kind 3 of 3, which has 3 Ga at 1.84 to 1.94 Å in the perfect crystal.", "largest_force_eV_per_Å": 0.03, "triplet_above_the_closed_shell_at_this_structure_and_k_point_eV": 3.06, "nearest_and_most_shifted_atoms": {"columns": "atom, x, y and z (Å from the defect's middle), Bader charge (e), and initial-state shift (eV; F 1s, Ga 2p and O 1s) from its own site in the perfect crystal, or for one of the defect's own atoms from its reference", "rows": ["F1 -0.277 0.756 0.725 -0.80 -0.80", "H2 0.278 -0.756 -0.725 -0.42 –", "Ga3 -0.638 0.434 -1.303 +1.81 -0.05", "Ga4 -0.627 -2.280 -1.120 +1.89 -0.30", "Ga5 -0.610 2.247 1.924 +2.02 +0.23", "O6 2.385 -0.897 -0.631 -1.30 -0.16", "Ga7 -0.592 -0.994 1.912 +2.00 +0.44", "O8 -0.252 -2.458 0.701 -1.29 -0.18", "O9 -1.860 -0.942 -1.571 -1.30 -0.60", "O10 0.716 0.665 -2.595 -1.30 -0.21", "O11 0.687 -2.431 -2.494 -1.30 -0.21", "O12 -0.737 0.613 3.184 -1.30 +0.23", "O13 -2.467 2.144 1.469 -1.30 +0.11", "O14 1.312 2.140 2.468 -1.31 +0.09", "O15 -2.436 -0.886 1.403 -1.29 +0.25", "O16 -1.612 2.018 -1.396 -1.29 +0.07", "Ga17 -3.688 -0.912 -1.758 +1.99 -0.24"]}, "references": {"F_O(+1)": "One F lies on a 3-fold site of O, with 3 Ga at 1.93 to 2.18 Å. The site of O that holds F is of kind 3 of 3, which has 3 Ga at 1.84 to 1.94 Å in the perfect crystal."}, "primitive_cell_Å": ["0.0000 3.0398 0.0000", "-1.3888 0.0000 5.6410", "6.1283 -1.5199 0.0022"], "supercell_matrix": [[-2, -2, -1], [-4, 1, 0], [1, -1, -2]], "nearest_image_Å": 12.6}, "run_times": ["r²SCAN relaxation in VASP, with core levels and a triplet's single point, 2 runs (170 to 171 atoms): 1,823 to 2,129 s each on 16 vCPUs (AMD EPYC).", "r²SCAN relaxation of the perfect cell in VASP, with core levels (170 atoms): 1,010 s on 16 vCPUs (AMD EPYC).", "r²SCAN single point in VASP, and its Bader charges in critic2, 3 runs (170 to 171 atoms): 459 to 726 s each on 16 vCPUs (AMD EPYC, Intel Xeon).", "r²SCAN single points without a core hole and with each, in VASP, from a semilocal warm-up, 4 runs (170 to 171 atoms): 901 to 2,180 s each on 16 vCPUs (AMD EPYC, Intel Xeon).", "HSE06 single point without a core hole, in VASP, from a semilocal warm-up, 3 runs (170 to 171 atoms): 2,408 to 2,910 s each on 16 vCPUs (AMD EPYC, Intel Xeon).", "HSE06 single point with a core hole, in VASP, from a semilocal warm-up, 9 runs (170 to 171 atoms): 2,048 to 4,566 s each on 16 vCPUs (AMD EPYC, Intel Xeon).", "PBEsol single points without a core hole and with each, in VASP, from a semilocal warm-up, 4 runs (170 to 171 atoms): 577 to 1,269 s each on 16 vCPUs (AMD EPYC).", "PBEsol single point without a core hole, in VASP, from a semilocal warm-up (170 atoms): 371 s on 16 vCPUs (AMD EPYC)."]}